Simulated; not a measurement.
{"material": "amorphous Al₁O₀.₃₃N₀.₇₈ on monolayer MoS₂", "family": "amorphous insulators on monolayer channels", "design": {"channel": "MoS2", "host": "Al", "guest": null, "share": 0.3, "nitrogen": 0.7}, "what": "one periodic stack of amorphous Al₁O₀.₃₃N₀.₇₈ and monolayer MoS₂, with two interfaces", "formula": "Al72Mo12H8N58O25S24", "method": "A stack is periodic, with one perfect trigonal prismatic sheet of 12 formula units between the two faces of a film of the insulator. The film was melted and quenched alone by the learned potential PET-MAD, with every mass set to 25 u, and four hydrogens on each face, which extra anions balance (two H₂O in an oxide). Restraints kept it within 21 Å, the anions apart, and each hydrogen on an anion near its face. That potential, with D3's dispersion, laid the sheet on the film and set the stack's height. Then r²SCAN+rVV10 relaxed its atoms for up to about eight steps at Γ, and r²SCAN at one other k-point lined up the sheet and the film's middle by the potentials at their atoms. The insulator's edges are medians over 6 cells of the glass alone, which PET-MAD quenched and r²SCAN relaxed. They are from PBE0 with 1/ε∞ of exact exchange, in one snapshot of PET-MAD's zero-point and 300 K vibrations. The sheet is cut from the 2H crystal, as r²SCAN+rVV10 relaxes that. Its edges are the free sheet's in HSE06, each moved as spin–orbit coupling moves r²SCAN's. The code is our DFT code, but for the crystal, the spin–orbit shifts and the glass's ε∞, which are VASP's.", "check_against_measurements": {"summary": "This method failed its check, against 20 barriers for holes by photoemission on MoS₂ and WS₂ of one or more layers. A change of insulator was 1.31 eV off (root mean square), where 0.5 was allowed and predicting no change gives 1.28. The values were 1.0 eV off, and the worst, one each of TiO₂ and ZnO, 2.5 eV. Three changes of channel on silica were 0.95 eV off, against 0.57. Six conduction edges by internal photoemission were from 0.4 eV too low to 1.4 eV too high. These figures are from before hydrogen was tethered to the anions in the melt. The channel's gap, which the barrier for electrons subtracts, is unchecked, as are the density, the permittivity and the bonds.", "properties": {}}, "caveats": ["The barriers rest on the dipoles of the film's faces, which the potential and the assumed amount of hydrogen set, and the standard errors leave that out. The potential feels no long-range field, and nothing keeps a film unpolarised. So a stack's barriers are for the film's middle, between faces whose own can differ by 2 eV. An insulator that is grown on a sheet may meet it quite differently, and its screening of the sheet's gap isn't included.", "A stack has a gap if r²SCAN gives it over 0.3 eV at its one k-point. The others are averaged in, and the mean is unsound if they are the majority.", "By our own rule, a cell is partly crystallised if its cations' strongest Bragg peak is over half a perfect crystal's. Glassy ones have 0.15 to 0.4 of it, and some lie between.", "The hybrid's gaps of these glasses can miss those of real films by about 2 eV either way. Silica's is 9.9 eV against a measured 8.9 (Afanas'ev and Stesmans, 2000).", "The quick quench leaves defects in some films, such as molecules of water, or silicon with under four anions."], "this_stack": {"electron_barrier_ev": 1.264, "hole_barrier_ev": 1.014, "r2scan_gap_at_one_k_point_ev": 1.125}, "mean_of_all_stacks": {"electron_barrier_ev": 1.55, "hole_barrier_ev": 0.725, "percent_with_a_gap": 93.75}, "partly_crystallised": false, "strongest_bragg_peak_of_the_cations": 0.192, "closest_pair_across_without_hydrogen": {"atoms": "S–Al", "angstrom": 2.41}, "hydrogens_on_no_anion": 0, "oxygens_with_two_or_more_hydrogens": 0, "quench_ps": 14.4, "structure_from_learned_potential": {"lattice_angstrom": [[11.0, 0.0, 0.0], [-5.5, 9.526, 0.0], [0.0, 0.0, 27.256]], "sites_fractional": [["Mo", 0.1481, 0.667, 0.0413], ["S", 0.8163, 0.3376, 0.985], ["S", 0.8147, 0.3352, 0.0973], ["Mo", 0.3155, 0.0009, 0.0406], ["S", 0.9831, 0.6678, 0.9837], ["S", 0.9819, 0.6695, 0.0981], ["Mo", 0.1497, 0.1681, 0.0402], ["S", 0.8146, 0.8339, 0.9831], ["S", 0.8149, 0.8354, 0.0969], ["Mo", 0.3156, 0.5017, 0.0413], ["S", 0.9827, 0.1693, 0.9834], ["S", 0.9825, 0.1677, 0.0974], ["Mo", 0.4822, 0.8343, 0.0408], ["S", 0.1482, 0.5009, 0.9852], ["S", 0.1487, 0.5012, 0.0986], ["Mo", 0.4823, 0.3339, 0.0409], ["S", 0.1493, 0.0012, 0.9829], ["S", 0.1498, 0.0022, 0.0971], ["Mo", 0.6479, 0.6675, 0.0409], ["S", 0.3171, 0.3358, 0.9837], ["S", 0.3157, 0.3341, 0.0978], ["Mo", 0.8147, 0.0016, 0.04], ["S", 0.4829, 0.668, 0.9843], ["S", 0.4825, 0.6687, 0.0981], ["Mo", 0.6465, 0.1667, 0.0403], ["S", 0.3146, 0.8332, 0.984], ["S", 0.3156, 0.8345, 0.098], ["Mo", 0.8153, 0.5041, 0.0411], ["S", 0.4801, 0.1667, 0.9839], ["S", 0.4822, 0.1674, 0.098], ["Mo", 0.9825, 0.8347, 0.0402], ["S", 0.6469, 0.5011, 0.9844], ["S", 0.6484, 0.5018, 0.0982], ["Mo", 0.9838, 0.3356, 0.0412], ["S", 0.6474, 0.001, 0.9832], ["S", 0.6487, 0.002, 0.0973], ["N", 0.0769, 0.7489, 0.5209], ["Al", 0.576, 0.7824, 0.611], ["Al", 0.475, 0.9856, 0.3642], ["Al", 0.3535, 0.3427, 0.2816], ["Al", 0.6156, 0.8416, 0.3618], ["O", 0.9248, 0.7714, 0.6583], ["O", 0.4716, 0.5314, 0.2656], ["Al", 0.027, 0.5344, 0.3953], ["O", 0.0553, 0.8344, 0.847], ["O", 0.8938, 0.0762, 0.8247], ["Al", 0.8202, 0.9788, 0.5324], ["Al", 0.9634, 0.1039, 0.6901], ["O", 0.9787, 0.9564, 0.2966], ["N", 0.3448, 0.2929, 0.6149], ["Al", 0.3432, 0.8153, 0.6597], ["N", 0.6423, 0.2215, 0.5981], ["O", 0.1667, 0.8731, 0.2686], ["Al", 0.3796, 0.5854, 0.3085], ["Al", 0.5889, 0.6055, 0.7934], ["N", 0.5319, 0.9275, 0.6224], ["Al", 0.5036, 0.4513, 0.5871], ["N", 0.6995, 0.6461, 0.4471], ["Al", 0.7405, 0.0922, 0.809], ["N", 0.9103, 0.9416, 0.7346], ["N", 0.2439, 0.7213, 0.5986], ["N", 0.5259, 0.6471, 0.3564], ["Al", 0.113, 0.0864, 0.4723], ["N", 0.2003, 0.2362, 0.5201], ["Al", 0.2144, 0.9154, 0.8178], ["Al", 0.7974, 0.7801, 0.7005], ["N", 0.8324, 0.4647, 0.4002], ["Al", 0.2157, 0.865, 0.5702], ["Al", 0.0951, 0.1426, 0.3121], ["Al", 0.1722, 0.9516, 0.3897], ["N", 0.5919, 0.9569, 0.3159], ["Al", 0.6087, 0.4157, 0.8616], ["N", 0.1149, 0.4918, 0.5167], ["Al", 0.4909, 0.8141, 0.4656], ["O", 0.326, 0.7006, 0.2919], ["Al", 0.1955, 0.4651, 0.7226], ["N", 0.3003, 0.9641, 0.6516], ["Al", 0.1872, 0.8163, 0.4669], ["N", 0.7556, 0.3563, 0.2876], ["N", 0.1778, 0.6234, 0.6971], ["Al", 0.8562, 0.5113, 0.3229], ["N", 0.4976, 0.3593, 0.3217], ["Al", 0.3554, 0.2393, 0.7956], ["Al", 0.5508, 0.5671, 0.686], ["N", 0.1708, 0.1844, 0.7808], ["Al", 0.7028, 0.2726, 0.4165], ["N", 0.176, 0.8994, 0.7483], ["N", 0.2307, 0.1172, 0.3525], ["N", 0.786, 0.6393, 0.3315], ["Al", 0.9794, 0.8397, 0.5358], ["Al", 0.5972, 0.5531, 0.3158], ["Al", 0.6895, 0.3595, 0.6436], ["Al", 0.2927, 0.0226, 0.3046], ["Al", 0.1023, 0.0216, 0.7453], ["Al", 0.1348, 0.7089, 0.7509], ["N", 0.9377, 0.9419, 0.4942], ["Al", 0.0429, 0.242, 0.7903], ["N", 0.4011, 0.6144, 0.4671], ["O", 0.1523, 0.6671, 0.4339], ["N", 0.7883, 0.5493, 0.8777], ["N", 0.8619, 0.1661, 0.5425], ["Al", 0.11, 0.939, 0.6487], ["Al", 0.7908, 0.851, 0.4475], ["N", 0.8573, 0.2623, 0.7809], ["N", 0.1214, 0.4329, 0.4027], ["Al", 0.3723, 0.3684, 0.4903], ["N", 0.1249, 0.0944, 0.679], ["Al", 0.5789, 0.2504, 0.3074], ["O", 0.8042, 0.466, 0.5168], ["Al", 0.803, 0.4026, 0.9], ["N", 0.6286, 0.7626, 0.6746], ["N", 0.1331, 0.423, 0.6073], ["Al", 0.8339, 0.6352, 0.6139], ["Al", 0.3554, 0.0111, 0.7188], ["N", 0.5396, 0.4099, 0.5251], ["Al", 0.5027, 0.5716, 0.4203], ["N", 0.9674, 0.414, 0.8755], ["Al", 0.9716, 0.4409, 0.8049], ["Al", 0.5102, 0.1095, 0.8558], ["N", 0.4955, 0.4218, 0.8156], ["Al", 0.4652, 0.054, 0.6072], ["N", 0.238, 0.0099, 0.4552], ["Al", 0.6265, 0.9334, 0.6962], ["N", 0.6872, 0.6008, 0.734], ["Al", 0.8527, 0.2665, 0.7128], ["Al", 0.7309, 0.0843, 0.6064], ["Al", 0.3059, 0.2485, 0.684], ["Al", 0.2927, 0.6044, 0.8211], ["N", 0.1004, 0.9539, 0.5829], ["Al", 0.2102, 0.5468, 0.4557], ["Al", 0.7363, 0.1151, 0.484], ["O", 0.2713, 0.7562, 0.8016], ["Al", 0.8924, 0.8377, 0.3457], ["Al", 0.0569, 0.3124, 0.5468], ["O", 0.3979, 0.1946, 0.7255], ["Al", 0.4857, 0.8608, 0.7852], ["Al", 0.0984, 0.5658, 0.6341], ["Al", 0.4132, 0.0541, 0.4883], ["O", 0.9433, 0.5545, 0.6026], ["Al", 0.6415, 0.3013, 0.5343], ["N", 0.4371, 0.5885, 0.5902], ["O", 0.0356, 0.2887, 0.7107], ["O", 0.805, 0.1819, 0.424], ["Al", 0.2, 0.7427, 0.3097], ["N", 0.2466, 0.3932, 0.3217], ["O", 0.207, 0.1614, 0.2583], ["O", 0.5134, 0.8786, 0.4042], ["O", 0.6801, 0.9353, 0.7641], ["O", 0.468, 0.68, 0.7937], ["O", 0.3711, 0.8718, 0.4846], ["N", 0.5666, 0.9936, 0.8345], ["O", 0.9969, 0.9049, 0.1905], ["Al", 0.9892, 0.559, 0.5345], ["O", 0.7622, 0.7456, 0.8185], ["N", 0.7995, 0.9183, 0.3831], ["Al", 0.0796, 0.3987, 0.3314], ["O", 0.067, 0.1604, 0.4225], ["Al", 0.895, 0.6886, 0.8361], ["N", 0.348, 0.4452, 0.6947], ["N", 0.6485, 0.5038, 0.6325], ["N", 0.9751, 0.2051, 0.331], ["O", 0.4534, 0.1038, 0.2771], ["N", 0.5442, 0.1792, 0.3771], ["O", 0.8101, 0.6932, 0.5547], ["N", 0.0464, 0.5616, 0.3264], ["N", 0.3646, 0.0555, 0.5529], ["N", 0.1469, 0.4514, 0.79], ["Al", 0.903, 0.1194, 0.3887], ["Al", 0.2691, 0.5884, 0.564], ["Al", 0.2924, 0.4303, 0.6288], ["Al", 0.8205, 0.914, 0.7928], ["Al", 0.0797, 0.9585, 0.2448], ["N", 0.9888, 0.8086, 0.3972], ["Al", 0.2028, 0.3222, 0.3918], ["Al", 0.826, 0.6318, 0.4021], ["N", 0.4541, 0.91, 0.721], ["N", 0.9503, 0.5927, 0.7814], ["N", 0.7946, 0.1022, 0.6728], ["N", 0.796, 0.3909, 0.6959], ["Al", 0.7987, 0.5176, 0.7386], ["Al", 0.2515, 0.1416, 0.5702], ["N", 0.2827, 0.5964, 0.887], ["N", 0.6102, 0.1846, 0.4813], ["O", 0.7466, 0.9146, 0.5893], ["Al", 0.7116, 0.5653, 0.5058], ["N", 0.2842, 0.8961, 0.3538], ["N", 0.3557, 0.0906, 0.8278], ["N", 0.3817, 0.3677, 0.4224], ["Al", 0.414, 0.2512, 0.3774], ["N", 0.625, 0.2697, 0.886], ["N", 0.6788, 0.9198, 0.4849], ["H", 0.8018, 0.3207, 0.2642], ["H", 0.6816, 0.043, 0.3044], ["H", 0.93, 0.9294, 0.1788], ["H", 0.5319, 0.9122, 0.2856], ["H", 0.0612, 0.4929, 0.8898], ["H", 0.972, 0.3254, 0.8831], ["H", 0.3027, 0.5265, 0.904], ["H", 0.3377, 0.6884, 0.9053]]}, "structure_after_r2scan": {"lattice_angstrom": [[11.0, 0.0, 0.0], [-5.5, 9.526, 0.0], [0.0, 0.0, 27.256]], "sites_fractional": [["Mo", 0.1377, 0.7155, 0.0452], ["S", 0.8066, 0.3834, 0.9887], ["S", 0.8048, 0.3828, 0.1017], ["Mo", 0.3052, 0.0495, 0.0446], ["S", 0.9726, 0.7167, 0.9871], ["S", 0.9715, 0.7163, 0.102], ["Mo", 0.139, 0.2157, 0.0445], ["S", 0.8049, 0.8825, 0.9872], ["S", 0.8055, 0.8831, 0.1015], ["Mo", 0.3055, 0.5496, 0.0454], ["S", 0.9723, 0.2159, 0.9874], ["S", 0.9723, 0.215, 0.1022], ["Mo", 0.4721, 0.8827, 0.045], ["S", 0.1387, 0.5494, 0.9886], ["S", 0.1387, 0.5493, 0.1029], ["Mo", 0.4725, 0.3823, 0.0452], ["S", 0.1391, 0.0494, 0.9869], ["S", 0.1395, 0.05, 0.1015], ["Mo", 0.6385, 0.7156, 0.0449], ["S", 0.3064, 0.3833, 0.9877], ["S", 0.3051, 0.3818, 0.1024], ["Mo", 0.8048, 0.0496, 0.0446], ["S", 0.4725, 0.7161, 0.9882], ["S", 0.4725, 0.7164, 0.1025], ["Mo", 0.6365, 0.2143, 0.0446], ["S", 0.3047, 0.8817, 0.9874], ["S", 0.3051, 0.8828, 0.1022], ["Mo", 0.8056, 0.5515, 0.0446], ["S", 0.4707, 0.2155, 0.9876], ["S", 0.4715, 0.2151, 0.1025], ["Mo", 0.9727, 0.883, 0.0444], ["S", 0.6378, 0.5493, 0.9874], ["S", 0.6392, 0.5497, 0.1024], ["Mo", 0.9737, 0.3826, 0.0454], ["S", 0.6375, 0.0486, 0.9872], ["S", 0.6384, 0.0495, 0.1022], ["N", 0.0789, 0.7389, 0.5197], ["Al", 0.5788, 0.7723, 0.61], ["Al", 0.4795, 0.974, 0.3633], ["Al", 0.3558, 0.33, 0.2804], ["Al", 0.6195, 0.8297, 0.3601], ["O", 0.9269, 0.7611, 0.6575], ["O", 0.4729, 0.5184, 0.2639], ["Al", 0.0311, 0.5249, 0.394], ["O", 0.0588, 0.8214, 0.8472], ["O", 0.8955, 0.0653, 0.8238], ["Al", 0.8228, 0.9687, 0.5316], ["Al", 0.9647, 0.0935, 0.6897], ["O", 0.9824, 0.9467, 0.2958], ["N", 0.3477, 0.2827, 0.6142], ["Al", 0.3448, 0.8051, 0.6587], ["N", 0.6442, 0.211, 0.5973], ["O", 0.1707, 0.8632, 0.2671], ["Al", 0.3816, 0.5729, 0.3069], ["Al", 0.5899, 0.5953, 0.7928], ["N", 0.5333, 0.9168, 0.6214], ["Al", 0.5061, 0.4416, 0.586], ["N", 0.7031, 0.6356, 0.4457], ["Al", 0.7418, 0.0818, 0.8094], ["N", 0.9119, 0.9314, 0.7336], ["N", 0.2442, 0.7106, 0.598], ["N", 0.5289, 0.6352, 0.3544], ["Al", 0.1155, 0.0757, 0.4704], ["N", 0.2029, 0.226, 0.5186], ["Al", 0.2174, 0.9029, 0.8174], ["Al", 0.7992, 0.7695, 0.6996], ["N", 0.836, 0.454, 0.3982], ["Al", 0.2166, 0.8539, 0.569], ["Al", 0.0982, 0.1343, 0.3108], ["Al", 0.177, 0.9417, 0.3879], ["N", 0.598, 0.9477, 0.3147], ["Al", 0.6083, 0.4033, 0.8606], ["N", 0.1189, 0.4824, 0.5159], ["Al", 0.4931, 0.8031, 0.4644], ["O", 0.3293, 0.6891, 0.2902], ["Al", 0.1968, 0.4543, 0.7226], ["N", 0.3019, 0.9542, 0.6509], ["Al", 0.189, 0.8057, 0.4655], ["N", 0.7592, 0.3466, 0.2854], ["N", 0.1793, 0.6128, 0.6966], ["Al", 0.8597, 0.5001, 0.3216], ["N", 0.5018, 0.3484, 0.32], ["Al", 0.3558, 0.2275, 0.7951], ["Al", 0.5521, 0.5565, 0.6851], ["N", 0.1723, 0.1746, 0.7803], ["Al", 0.7064, 0.2617, 0.4145], ["N", 0.1774, 0.8889, 0.7481], ["N", 0.236, 0.1056, 0.3497], ["N", 0.7896, 0.629, 0.33], ["Al", 0.9809, 0.8293, 0.5347], ["Al", 0.601, 0.5417, 0.3137], ["Al", 0.6885, 0.3477, 0.6431], ["Al", 0.2985, 0.0107, 0.3029], ["Al", 0.1042, 0.0117, 0.7447], ["Al", 0.1352, 0.6983, 0.7503], ["N", 0.9399, 0.9319, 0.4928], ["Al", 0.0439, 0.2314, 0.7899], ["N", 0.4047, 0.6038, 0.4649], ["O", 0.1551, 0.656, 0.4332], ["N", 0.7854, 0.5407, 0.8769], ["N", 0.8639, 0.1559, 0.5415], ["Al", 0.1119, 0.9296, 0.6476], ["Al", 0.7919, 0.8404, 0.4467], ["N", 0.8582, 0.2525, 0.7814], ["N", 0.1247, 0.4225, 0.4014], ["Al", 0.3754, 0.3576, 0.489], ["N", 0.1262, 0.0847, 0.6781], ["Al", 0.5828, 0.2392, 0.3053], ["O", 0.8071, 0.4552, 0.5159], ["Al", 0.8034, 0.3976, 0.9003], ["N", 0.6304, 0.7524, 0.6738], ["N", 0.1353, 0.4123, 0.6064], ["Al", 0.8359, 0.6248, 0.6129], ["Al", 0.3564, 0.9999, 0.7181], ["N", 0.5421, 0.3987, 0.5239], ["Al", 0.5068, 0.5609, 0.4185], ["N", 0.9686, 0.4085, 0.8767], ["Al", 0.9724, 0.4311, 0.8052], ["Al", 0.5121, 0.0985, 0.8555], ["N", 0.4966, 0.411, 0.8148], ["Al", 0.4666, 0.044, 0.6065], ["N", 0.2411, 0.0001, 0.4538], ["Al", 0.6282, 0.9227, 0.6954], ["N", 0.6885, 0.5906, 0.7332], ["Al", 0.8526, 0.2546, 0.7131], ["Al", 0.7322, 0.0733, 0.6058], ["Al", 0.3077, 0.2382, 0.6833], ["Al", 0.2944, 0.5951, 0.8205], ["N", 0.1024, 0.944, 0.5817], ["Al", 0.2131, 0.536, 0.4547], ["Al", 0.7385, 0.1044, 0.4828], ["O", 0.2726, 0.747, 0.8012], ["Al", 0.8961, 0.8267, 0.3444], ["Al", 0.0592, 0.3022, 0.5458], ["O", 0.3982, 0.1831, 0.7251], ["Al", 0.4885, 0.8515, 0.7845], ["Al", 0.0997, 0.5548, 0.6337], ["Al", 0.4157, 0.0434, 0.4873], ["O", 0.9457, 0.5447, 0.6018], ["Al", 0.6445, 0.2905, 0.5331], ["N", 0.4386, 0.5785, 0.5894], ["O", 0.036, 0.2778, 0.7113], ["O", 0.8075, 0.1698, 0.4226], ["Al", 0.2032, 0.7309, 0.3084], ["N", 0.2486, 0.3804, 0.3208], ["O", 0.208, 0.1523, 0.2559], ["O", 0.5178, 0.8666, 0.4028], ["O", 0.682, 0.9271, 0.7634], ["O", 0.4687, 0.6693, 0.7926], ["O", 0.3738, 0.8615, 0.4832], ["N", 0.5679, 0.9813, 0.8351], ["O", 0.996, 0.8936, 0.1907], ["Al", 0.9921, 0.5488, 0.5334], ["O", 0.7632, 0.7363, 0.8174], ["N", 0.8031, 0.9066, 0.3821], ["Al", 0.0812, 0.386, 0.3305], ["O", 0.071, 0.1498, 0.4201], ["Al", 0.8963, 0.6793, 0.8355], ["N", 0.349, 0.4343, 0.6941], ["N", 0.6501, 0.4938, 0.6319], ["N", 0.9742, 0.1931, 0.3288], ["O", 0.4564, 0.0956, 0.274], ["N", 0.5473, 0.1673, 0.3751], ["O", 0.8121, 0.6821, 0.5536], ["N", 0.0501, 0.5498, 0.3253], ["N", 0.3667, 0.044, 0.552], ["N", 0.1478, 0.4415, 0.79], ["Al", 0.9057, 0.1082, 0.3869], ["Al", 0.2698, 0.5774, 0.5639], ["Al", 0.2945, 0.4195, 0.6281], ["Al", 0.8214, 0.904, 0.7917], ["Al", 0.084, 0.9507, 0.2444], ["N", 0.9946, 0.7969, 0.3951], ["Al", 0.2084, 0.3142, 0.3911], ["Al", 0.8296, 0.6213, 0.4004], ["N", 0.4558, 0.8996, 0.7202], ["N", 0.9501, 0.582, 0.7809], ["N", 0.7962, 0.092, 0.6724], ["N", 0.7926, 0.3768, 0.6961], ["Al", 0.7973, 0.505, 0.7387], ["Al", 0.2546, 0.1315, 0.569], ["N", 0.2854, 0.5888, 0.8866], ["N", 0.6126, 0.1739, 0.4799], ["O", 0.7491, 0.9052, 0.5885], ["Al", 0.7146, 0.5544, 0.5045], ["N", 0.2893, 0.8848, 0.3523], ["N", 0.3578, 0.0797, 0.8275], ["N", 0.3865, 0.3568, 0.4209], ["Al", 0.4177, 0.2398, 0.3754], ["N", 0.6283, 0.2593, 0.8856], ["N", 0.6811, 0.9091, 0.4841], ["H", 0.8104, 0.3094, 0.2652], ["H", 0.6902, 0.0336, 0.3043], ["H", 0.9116, 0.896, 0.1839], ["H", 0.5395, 0.9058, 0.2839], ["H", 0.0632, 0.4889, 0.8899], ["H", 0.9748, 0.3207, 0.884], ["H", 0.3023, 0.5174, 0.9043], ["H", 0.3447, 0.6815, 0.9041]]}, "definitions": "The barrier for holes is the channel's valence edge less the insulator's, and that for electrons is the insulator's conduction edge less the channel's. By our own rule, the glass's valence edge passes over one filled level for every 20 anions, which in oxides usually puts it 0.2 to 0.7 eV under the highest, and with nitrogen can put it further. Its conduction edge passes over up to as many empty levels that are spread over fewer than ten atoms.", "run_times": ["r²SCAN and HSE06 on the channel in our DFT code, 2 runs (3 to 12 atoms): 8 to 30 s each on 16 vCPUs (AMD EPYC, Intel Xeon).", "melt, quench and vibrations of the glass with PET-MAD, 6 runs (135 atoms): 2,981 to 3,969 s each on 4 vCPUs (AMD EPYC).", "r²SCAN relaxation of the glass in our DFT code, 6 runs (135 atoms): 101 to 313 s each on 16 vCPUs (AMD EPYC, Intel Xeon).", "levels of the glass in our DFT code, once with HSE06 and twice with dielectric-dependent PBE0, 6 runs (135 atoms): 125 to 267 s each on 16 vCPUs (AMD EPYC).", "melt and quench of the film with PET-MAD, 16 runs (163 atoms): 945 to 3,179 s each on 4 vCPUs (AMD EPYC, Intel Xeon).", "relaxation of the sheet on the film with PET-MAD and D3, 16 runs (199 atoms): 350 to 1,351 s each on 4 vCPUs (AMD EPYC, Intel Xeon).", "r²SCAN+rVV10 relaxation of the stack in our DFT code, 16 runs (199 atoms): 61 to 206 s each on 16 vCPUs (AMD EPYC, Intel Xeon)."]}